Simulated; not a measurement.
{"material": "amorphous Nb₀.₉In₀.₁O₂.₄ on 4H-SiC", "family": "amorphous insulators on GaN and silicon carbide", "design": {"channel": "4H-SiC", "host": "Nb", "guest": "In", "share": 0.1, "nitrogen": 0}, "what": "one periodic stack of amorphous Nb₀.₉In₀.₁O₂.₄ and 4H-SiC(0001), with two interfaces", "formula": "In3Nb25C120H24O79Si120", "method": "Quenched from the melt with the learned potential PET-MAD, and partly relaxed in r²SCAN with the channel's inner planes held. The barriers use this stack's line-up, HSE06 edges for the channel, and dielectric-dependent PBE0 edges for the vibrating glass. The channel is two mirrored halves, whose backs are capped with hydrogen and face each other across a gap.", "check_against_measurements": {"summary": "Barriers for holes were compared with 18 photoemission values from three groups, mostly of simple oxides on GaN. A change of insulator within one group's values was 0.63 eV off, against 1.03 eV for predicting no change, but among the metal oxides alone it was hardly better than predicting no change. Barriers for electrons failed the same check (1.6 eV off, no better than no change), and oxynitrides, the interface's own dipole and the other properties are unchecked.", "properties": {"barrier for holes": {"bar": "missed, with an error in a change of 0.63 eV, where 0.5 was allowed and predicting no change gives 1.03", "least_change_taken_as_resolved": "0.65 eV"}}, "failed": {"barrier for electrons": "an error in a change of 1.63 eV, against a bar of 0.50 and 1.60 for predicting no change"}}, "known_limit": "Against 12 measured cases on GaN and SiC, ten of this method's conduction edges were within about 0.8 eV, as often high as low. MgO's was about 3 eV too low, and that of an oxide of Al and Ti 1.5 eV too high. So a change in the barrier for electrons between insulators was no better than predicting none.", "caveats": ["By our own rule, a cell is partly crystallised if its cations' strongest Bragg peak is over half a perfect crystal's. Glassy ones have 0.15 to 0.4 of it, and some lie between.", "The hybrid's gaps of these glasses can miss those of real films by about 2 eV either way. Silica's is 9.9 eV against a measured 8.9 (Afanas'ev and Stesmans, 2000), and MgO's barriers on GaN are 2.3 eV for holes and 0.1 for electrons, against a measured 1.2 and 2.8 (Supardan and colleagues, 2019)."], "quench_ps": 13.8, "partly_crystallised": false, "strongest_bragg_peak_of_the_cations": 0.395, "barriers_ev": {"electrons": -0.085, "holes": 2.18}, "r2scan_gap_at_one_k_point_ev": 0.006, "largest_force_left_ev_angstrom": 0.301, "structure_from_learned_potential": {"lattice_angstrom": [[9.228, 5.328, 0.0], [-9.228, 5.328, 0.0], [0.0, 0.0, 50.444]], "sites_fractional": [["Si", 0.9971, 0.5071, 0.545], ["Si", 0.1702, 0.8404, 0.5427], ["Si", 0.0028, 0.0069, 0.5443], ["Si", 0.1661, 0.3361, 0.5437], ["Si", 0.3266, 0.6621, 0.5449], ["Si", 0.337, 0.1715, 0.5423], ["Si", 0.4989, 0.5023, 0.5433], ["Si", 0.6612, 0.8331, 0.5448], ["Si", 0.5023, 0.0048, 0.5433], ["Si", 0.6679, 0.3392, 0.5434], ["Si", 0.8339, 0.6715, 0.5429], ["Si", 0.8304, 0.1707, 0.545], ["C", 0.1656, 0.6696, 0.5313], ["C", 0.3365, 0.0046, 0.5299], ["C", 0.1679, 0.1708, 0.5307], ["C", 0.3311, 0.5012, 0.5306], ["C", 0.4951, 0.8326, 0.5317], ["C", 0.502, 0.3376, 0.5302], ["C", 0.6665, 0.6708, 0.531], ["C", 0.8315, 0.0024, 0.5325], ["C", 0.6674, 0.171, 0.5307], ["C", 0.8329, 0.5043, 0.5304], ["C", 0.0016, 0.8394, 0.5311], ["C", 0.9982, 0.3372, 0.5321], ["Si", 0.1665, 0.6668, 0.4939], ["Si", 0.3341, 0.0007, 0.4932], ["Si", 0.1668, 0.1674, 0.4935], ["Si", 0.3327, 0.5002, 0.4936], ["Si", 0.4986, 0.8326, 0.4941], ["Si", 0.5005, 0.3341, 0.4933], ["Si", 0.6666, 0.6675, 0.4937], ["Si", 0.8328, 0.0003, 0.4944], ["Si", 0.6669, 0.1675, 0.4936], ["Si", 0.8333, 0.5005, 0.4935], ["Si", 0.0003, 0.8346, 0.4937], ["Si", 0.9993, 0.3341, 0.4943], ["C", 0.1667, 0.5, 0.481], ["C", 0.3333, 0.8333, 0.481], ["C", 0.1667, 1.0, 0.481], ["C", 0.3333, 0.3333, 0.481], ["C", 0.5, 0.6667, 0.481], ["C", 0.5, 0.1667, 0.481], ["C", 0.6667, 0.5, 0.481], ["C", 0.8333, 0.8333, 0.481], ["C", 0.6667, 1.0, 0.481], ["C", 0.8333, 0.3333, 0.481], ["C", 0.0, 0.6667, 0.481], ["C", 0.0, 0.1667, 0.481], ["Si", 0.1667, 0.5, 0.4434], ["Si", 0.3333, 0.8333, 0.4434], ["Si", 0.1667, 1.0, 0.4434], ["Si", 0.3333, 0.3333, 0.4434], ["Si", 0.5, 0.6667, 0.4434], ["Si", 0.5, 0.1667, 0.4434], ["Si", 0.6667, 0.5, 0.4434], ["Si", 0.8333, 0.8333, 0.4434], ["Si", 0.6667, 1.0, 0.4434], ["Si", 0.8333, 0.3333, 0.4434], ["Si", 0.0, 0.6667, 0.4434], ["Si", 0.0, 0.1667, 0.4434], ["C", 0.1667, 0.6667, 0.4309], ["C", 0.3333, 0.0, 0.4309], ["C", 0.1667, 0.1667, 0.4309], ["C", 0.3333, 0.5, 0.4309], ["C", 0.5, 0.8333, 0.4309], ["C", 0.5, 0.3333, 0.4309], ["C", 0.6667, 0.6667, 0.4309], ["C", 0.8333, 0.0, 0.4309], ["C", 0.6667, 0.1667, 0.4309], ["C", 0.8333, 0.5, 0.4309], ["C", 0.0, 0.8333, 0.4309], ["C", 0.0, 0.3333, 0.4309], ["Si", 0.1667, 0.6667, 0.3935], ["Si", 0.3333, 0.0, 0.3935], ["Si", 0.1667, 0.1667, 0.3935], ["Si", 0.3333, 0.5, 0.3935], ["Si", 0.5, 0.8333, 0.3935], ["Si", 0.5, 0.3333, 0.3935], ["Si", 0.6667, 0.6667, 0.3935], ["Si", 0.8333, 0.0, 0.3935], ["Si", 0.6667, 0.1667, 0.3935], ["Si", 0.8333, 0.5, 0.3935], ["Si", 0.0, 0.8333, 0.3935], ["Si", 0.0, 0.3333, 0.3935], ["C", 1.0, 0.5, 0.3811], ["C", 0.1667, 0.8333, 0.3811], ["C", 0.0, 0.0, 0.3811], ["C", 0.1667, 0.3333, 0.3811], ["C", 0.3333, 0.6667, 0.3811], ["C", 0.3333, 0.1667, 0.3811], ["C", 0.5, 0.5, 0.3811], ["C", 0.6667, 0.8333, 0.3811], ["C", 0.5, 1.0, 0.3811], ["C", 0.6667, 0.3333, 0.3811], ["C", 0.8333, 0.6667, 0.3811], ["C", 0.8333, 0.1667, 0.3811], ["Si", 1.0, 0.5, 0.3436], ["Si", 0.1667, 0.8333, 0.3436], ["Si", 0.0, 0.0, 0.3436], ["Si", 0.1667, 0.3333, 0.3436], ["Si", 0.3333, 0.6667, 0.3436], ["Si", 0.3333, 0.1667, 0.3436], ["Si", 0.5, 0.5, 0.3436], ["Si", 0.6667, 0.8333, 0.3436], ["Si", 0.5, 1.0, 0.3436], ["Si", 0.6667, 0.3333, 0.3436], ["Si", 0.8333, 0.6667, 0.3436], ["Si", 0.8333, 0.1667, 0.3436], ["C", 0.1667, 0.6667, 0.3311], ["C", 0.3333, 0.0, 0.3311], ["C", 0.1667, 0.1667, 0.3311], ["C", 0.3333, 0.5, 0.3311], ["C", 0.5, 0.8333, 0.3311], ["C", 0.5, 0.3333, 0.3311], ["C", 0.6667, 0.6667, 0.3311], ["C", 0.8333, 0.0, 0.3311], ["C", 0.6667, 0.1667, 0.3311], ["C", 0.8333, 0.5, 0.3311], ["C", 0.0, 0.8333, 0.3311], ["C", 0.0, 0.3333, 0.3311], ["H", 0.1667, 0.6667, 0.3099], ["H", 0.3333, 0.0, 0.3099], ["H", 0.1667, 0.1667, 0.3099], ["H", 0.3333, 0.5, 0.3099], ["H", 0.5, 0.8333, 0.3099], ["H", 0.5, 0.3333, 0.3099], ["H", 0.6667, 0.6667, 0.3099], ["H", 0.8333, 0.0, 0.3099], ["H", 0.6667, 0.1667, 0.3099], ["H", 0.8333, 0.5, 0.3099], ["H", 0.0, 0.8333, 0.3099], ["H", 0.0, 0.3333, 0.3099], ["Si", 0.9983, 0.4979, 0.9996], ["Si", 0.1688, 0.8353, 0.9986], ["Si", 0.0033, 0.0043, 0.9985], ["Si", 0.1651, 0.3327, 0.9996], ["Si", 0.3332, 0.6677, 0.0015], ["Si", 0.3374, 0.1678, 0.9988], ["Si", 0.504, 0.5046, 0.9998], ["Si", 0.6681, 0.8344, 0.0001], ["Si", 0.5036, 0.0012, 0.0], ["Si", 0.6703, 0.3366, 0.0004], ["Si", 0.8409, 0.6681, 0.9988], ["Si", 0.8322, 0.1651, 0.9999], ["C", 0.1662, 0.6672, 0.0123], ["C", 0.3354, 0.0005, 0.0118], ["C", 0.1706, 0.1683, 0.0119], ["C", 0.3339, 0.5, 0.0124], ["C", 0.5011, 0.834, 0.0131], ["C", 0.5017, 0.3362, 0.012], ["C", 0.6719, 0.669, 0.0119], ["C", 0.835, 0.0002, 0.0124], ["C", 0.6682, 0.1684, 0.0129], ["C", 0.8348, 0.5008, 0.013], ["C", 0.0039, 0.8377, 0.0117], ["C", 0.9989, 0.3322, 0.0125], ["Si", 0.1662, 0.6669, 0.0496], ["Si", 0.3332, 0.9999, 0.0494], ["Si", 0.1674, 0.1667, 0.0493], ["Si", 0.3332, 0.4995, 0.0498], ["Si", 0.5002, 0.8337, 0.0501], ["Si", 0.5001, 0.3339, 0.0495], ["Si", 0.6681, 0.6671, 0.0495], ["Si", 0.8338, 0.9999, 0.0496], ["Si", 0.6671, 0.1671, 0.0499], ["Si", 0.8336, 0.5002, 0.0498], ["Si", 0.0007, 0.8344, 0.0492], ["Si", 0.9995, 0.3331, 0.0497], ["C", 0.1667, 0.5, 0.0623], ["C", 0.3333, 0.8333, 0.0623], ["C", 0.1667, 1.0, 0.0623], ["C", 0.3333, 0.3333, 0.0623], ["C", 0.5, 0.6667, 0.0623], ["C", 0.5, 0.1667, 0.0623], ["C", 0.6667, 0.5, 0.0623], ["C", 0.8333, 0.8333, 0.0623], ["C", 0.6667, 1.0, 0.0623], ["C", 0.8333, 0.3333, 0.0623], ["C", 0.0, 0.6667, 0.0623], ["C", 0.0, 0.1667, 0.0623], ["Si", 0.1667, 0.5, 0.0998], ["Si", 0.3333, 0.8333, 0.0998], ["Si", 0.1667, 1.0, 0.0998], ["Si", 0.3333, 0.3333, 0.0998], ["Si", 0.5, 0.6667, 0.0998], ["Si", 0.5, 0.1667, 0.0998], ["Si", 0.6667, 0.5, 0.0998], ["Si", 0.8333, 0.8333, 0.0998], ["Si", 0.6667, 1.0, 0.0998], ["Si", 0.8333, 0.3333, 0.0998], ["Si", 0.0, 0.6667, 0.0998], ["Si", 0.0, 0.1667, 0.0998], ["C", 0.1667, 0.6667, 0.1123], ["C", 0.3333, 0.0, 0.1123], ["C", 0.1667, 0.1667, 0.1123], ["C", 0.3333, 0.5, 0.1123], ["C", 0.5, 0.8333, 0.1123], ["C", 0.5, 0.3333, 0.1123], ["C", 0.6667, 0.6667, 0.1123], ["C", 0.8333, 0.0, 0.1123], ["C", 0.6667, 0.1667, 0.1123], ["C", 0.8333, 0.5, 0.1123], ["C", 0.0, 0.8333, 0.1123], ["C", 0.0, 0.3333, 0.1123], ["Si", 0.1667, 0.6667, 0.1498], ["Si", 0.3333, 0.0, 0.1498], ["Si", 0.1667, 0.1667, 0.1498], ["Si", 0.3333, 0.5, 0.1498], ["Si", 0.5, 0.8333, 0.1498], ["Si", 0.5, 0.3333, 0.1498], ["Si", 0.6667, 0.6667, 0.1498], ["Si", 0.8333, 0.0, 0.1498], ["Si", 0.6667, 0.1667, 0.1498], ["Si", 0.8333, 0.5, 0.1498], ["Si", 0.0, 0.8333, 0.1498], ["Si", 0.0, 0.3333, 0.1498], ["C", 1.0, 0.5, 0.1621], ["C", 0.1667, 0.8333, 0.1621], ["C", 0.0, 0.0, 0.1621], ["C", 0.1667, 0.3333, 0.1621], ["C", 0.3333, 0.6667, 0.1621], ["C", 0.3333, 0.1667, 0.1621], ["C", 0.5, 0.5, 0.1621], ["C", 0.6667, 0.8333, 0.1621], ["C", 0.5, 1.0, 0.1621], ["C", 0.6667, 0.3333, 0.1621], ["C", 0.8333, 0.6667, 0.1621], ["C", 0.8333, 0.1667, 0.1621], ["Si", 1.0, 0.5, 0.1997], ["Si", 0.1667, 0.8333, 0.1997], ["Si", 0.0, 0.0, 0.1997], ["Si", 0.1667, 0.3333, 0.1997], ["Si", 0.3333, 0.6667, 0.1997], ["Si", 0.3333, 0.1667, 0.1997], ["Si", 0.5, 0.5, 0.1997], ["Si", 0.6667, 0.8333, 0.1997], ["Si", 0.5, 1.0, 0.1997], ["Si", 0.6667, 0.3333, 0.1997], ["Si", 0.8333, 0.6667, 0.1997], ["Si", 0.8333, 0.1667, 0.1997], ["C", 0.1667, 0.6667, 0.2122], ["C", 0.3333, 0.0, 0.2122], ["C", 0.1667, 0.1667, 0.2122], ["C", 0.3333, 0.5, 0.2122], ["C", 0.5, 0.8333, 0.2122], ["C", 0.5, 0.3333, 0.2122], ["C", 0.6667, 0.6667, 0.2122], ["C", 0.8333, 0.0, 0.2122], ["C", 0.6667, 0.1667, 0.2122], ["C", 0.8333, 0.5, 0.2122], ["C", 0.0, 0.8333, 0.2122], ["C", 0.0, 0.3333, 0.2122], ["H", 0.1667, 0.6667, 0.2334], ["H", 0.3333, 0.0, 0.2334], ["H", 0.1667, 0.1667, 0.2334], ["H", 0.3333, 0.5, 0.2334], ["H", 0.5, 0.8333, 0.2334], ["H", 0.5, 0.3333, 0.2334], ["H", 0.6667, 0.6667, 0.2334], ["H", 0.8333, 0.0, 0.2334], ["H", 0.6667, 0.1667, 0.2334], ["H", 0.8333, 0.5, 0.2334], ["H", 0.0, 0.8333, 0.2334], ["H", 0.0, 0.3333, 0.2334], ["O", 0.1486, 0.3242, 0.9677], ["O", 0.442, 0.6486, 0.8504], ["Nb", 0.2255, 0.4766, 0.6084], ["O", 0.5406, 0.5748, 0.7539], ["O", 0.2963, 0.3297, 0.6179], ["O", 0.3525, 0.7718, 0.7604], ["O", 0.6655, 0.336, 0.968], ["O", 0.5869, 0.5165, 0.8062], ["O", 0.212, 0.0468, 0.6181], ["O", 0.5168, 0.3286, 0.9192], ["O", 0.6066, 0.1171, 0.923], ["Nb", 0.2715, 0.5193, 0.837], ["O", 0.3688, 0.8855, 0.6625], ["O", 0.5867, 0.2535, 0.6708], ["Nb", 0.466, 0.6502, 0.9453], ["O", 0.6977, 0.5258, 0.6197], ["O", 0.1929, 0.8672, 0.5746], ["O", 0.011, 0.7108, 0.6262], ["O", 0.8437, 0.6763, 0.5749], ["Nb", 0.6581, 0.3978, 0.6966], ["O", 0.545, 0.8187, 0.9236], ["O", 0.1608, 0.3324, 0.5761], ["Nb", 0.1635, 0.7408, 0.6513], ["O", 0.1081, 0.5147, 0.7198], ["O", 0.1962, 0.8068, 0.7229], ["O", 0.3482, 0.1717, 0.5744], ["Nb", 0.1053, 0.3394, 0.7179], ["O", 0.5156, 0.8992, 0.7069], ["O", 0.9051, 0.9956, 0.6862], ["Nb", 0.5218, 0.2173, 0.9428], ["O", 0.059, 0.3044, 0.622], ["Nb", 0.3409, 0.2044, 0.7369], ["Nb", 0.1554, 0.4475, 0.9077], ["Nb", 0.0193, 0.1769, 0.9411], ["O", 0.2828, 0.3397, 0.7201], ["O", 0.1541, 0.6078, 0.9211], ["Nb", 0.7403, 0.0288, 0.7232], ["O", 0.4206, 0.6018, 0.6205], ["Nb", 0.6664, 0.0013, 0.9404], ["Nb", 0.0383, 0.9383, 0.6936], ["O", 0.9685, 0.044, 0.6314], ["Nb", 0.6999, 0.6603, 0.7321], ["O", 0.8233, 0.1478, 0.9676], ["O", 0.1653, 0.8281, 0.9662], ["In", 0.8963, 0.1457, 0.6576], ["O", 0.3402, 0.667, 0.9686], ["O", 0.0558, 0.2962, 0.6835], ["O", 0.3436, 0.2805, 0.7694], ["Nb", 0.3344, 0.0049, 0.5991], ["Nb", 0.7088, 0.2119, 0.6051], ["O", 0.7313, 0.1152, 0.6894], ["O", 0.7164, 0.128, 0.6365], ["Nb", 0.4305, 0.473, 0.788], ["O", 0.8416, 0.4511, 0.7058], ["O", 0.1566, 0.062, 0.7213], ["O", 0.5436, 0.3209, 0.7265], ["O", 0.8221, 0.6064, 0.746], ["O", 0.0103, 0.0277, 0.9665], ["O", 0.0764, 0.6459, 0.6801], ["Nb", 0.8703, 0.573, 0.6037], ["O", 0.8144, 0.174, 0.5774], ["O", 0.9293, 0.7542, 0.7078], ["O", 0.9806, 0.3246, 0.924], ["O", 0.158, 0.2439, 0.9162], ["O", 0.3633, 0.052, 0.7545], ["O", 0.1568, 0.4496, 0.8701], ["Nb", 0.395, 0.9183, 0.7361], ["O", 0.6246, 0.0463, 0.7472], ["O", 0.6499, 0.8315, 0.9678], ["O", 0.5201, 0.0092, 0.968], ["O", 0.4933, 0.5018, 0.5747], ["In", 0.6754, 0.721, 0.8363], ["O", 0.131, 0.9113, 0.6658], ["O", 0.7485, 0.859, 0.7332], ["O", 0.6412, 0.5674, 0.6975], ["Nb", 0.2039, 0.596, 0.7784], ["O", 0.6751, 0.3486, 0.5758], ["Nb", 0.0228, 0.6634, 0.9443], ["O", 0.3111, 0.6381, 0.5773], ["O", 0.3633, 0.8613, 0.6149], ["O", 0.0167, 0.0289, 0.5764], ["O", 0.3576, 0.1697, 0.9667], ["O", 0.8661, 0.6665, 0.9675], ["O", 0.1763, 0.5874, 0.632], ["O", 0.0542, 0.6172, 0.7612], ["O", 0.3952, 0.6251, 0.7972], ["O", 0.5133, 0.1806, 0.6148], ["Nb", 0.0142, 0.6313, 0.7244], ["O", 0.9906, 0.5244, 0.5767], ["O", 0.6384, 0.8254, 0.5768], ["Nb", 0.1057, 0.1487, 0.6074], ["O", 0.5089, 0.5282, 0.9674], ["O", 0.4124, 0.0668, 0.7049], ["In", 0.4997, 0.3719, 0.6033], ["O", 0.1514, 0.5711, 0.8152], ["O", 0.5109, 0.016, 0.5758], ["Nb", 0.5191, 0.0407, 0.6794], ["O", 0.9439, 0.6818, 0.9162], ["O", 0.991, 0.4981, 0.9677], ["O", 0.8417, 0.3882, 0.6181], ["O", 0.9285, 0.1825, 0.7329], ["O", 0.2939, 0.3781, 0.8203], ["O", 0.3584, 0.522, 0.9195], ["Nb", 0.5075, 0.7918, 0.6064], ["O", 0.1861, 0.4343, 0.7643], ["O", 0.8361, 0.0346, 0.9241], ["O", 0.6295, 0.8681, 0.6317]]}, "structure_after_r2scan": {"lattice_angstrom": [[9.228, 5.328, 0.0], [-9.228, 5.328, 0.0], [0.0, 0.0, 50.444]], "sites_fractional": [["Si", 0.9985, 0.5044, 0.5447], ["Si", 0.1736, 0.8377, 0.5433], ["Si", 0.0039, 0.0052, 0.5447], ["Si", 0.1688, 0.3366, 0.5426], ["Si", 0.3315, 0.6626, 0.5457], ["Si", 0.3363, 0.168, 0.5431], ["Si", 0.5005, 0.5014, 0.5436], ["Si", 0.6637, 0.8332, 0.5452], ["Si", 0.5051, 0.0073, 0.5425], ["Si", 0.67, 0.3386, 0.5431], ["Si", 0.8356, 0.67, 0.543], ["Si", 0.8334, 0.1701, 0.5437], ["C", 0.1673, 0.667, 0.5317], ["C", 0.3361, 0.0024, 0.5299], ["C", 0.1682, 0.1682, 0.5308], ["C", 0.3339, 0.5014, 0.5303], ["C", 0.4975, 0.8331, 0.532], ["C", 0.5009, 0.3343, 0.5306], ["C", 0.6671, 0.6694, 0.5312], ["C", 0.8328, 0.0, 0.5324], ["C", 0.6694, 0.1711, 0.5299], ["C", 0.8336, 0.503, 0.53], ["C", 0.0036, 0.8374, 0.5317], ["C", 0.9997, 0.3361, 0.5313], ["Si", 0.1674, 0.6668, 0.4941], ["Si", 0.3342, 0.0008, 0.4932], ["Si", 0.1673, 0.1671, 0.4936], ["Si", 0.3339, 0.501, 0.4935], ["Si", 0.4993, 0.833, 0.4942], ["Si", 0.5005, 0.3339, 0.4935], ["Si", 0.667, 0.6677, 0.4939], ["Si", 0.8333, 0.9999, 0.4943], ["Si", 0.6677, 0.1681, 0.4932], ["Si", 0.8339, 0.5007, 0.4934], ["Si", 0.0012, 0.8347, 0.4939], ["Si", 0.0, 0.3344, 0.4939], ["C", 0.1667, 0.5, 0.481], ["C", 0.3333, 0.8333, 0.481], ["C", 0.1667, 1.0, 0.481], ["C", 0.3333, 0.3333, 0.481], ["C", 0.5, 0.6667, 0.481], ["C", 0.5, 0.1667, 0.481], ["C", 0.6667, 0.5, 0.481], ["C", 0.8333, 0.8333, 0.481], ["C", 0.6667, 1.0, 0.481], ["C", 0.8333, 0.3333, 0.481], ["C", 0.0, 0.6667, 0.481], ["C", 0.0, 0.1667, 0.481], ["Si", 0.1667, 0.5, 0.4434], ["Si", 0.3333, 0.8333, 0.4434], ["Si", 0.1667, 1.0, 0.4434], ["Si", 0.3333, 0.3333, 0.4434], ["Si", 0.5, 0.6667, 0.4434], ["Si", 0.5, 0.1667, 0.4434], ["Si", 0.6667, 0.5, 0.4434], ["Si", 0.8333, 0.8333, 0.4434], ["Si", 0.6667, 1.0, 0.4434], ["Si", 0.8333, 0.3333, 0.4434], ["Si", 0.0, 0.6667, 0.4434], ["Si", 0.0, 0.1667, 0.4434], ["C", 0.1667, 0.6667, 0.4309], ["C", 0.3333, 0.0, 0.4309], ["C", 0.1667, 0.1667, 0.4309], ["C", 0.3333, 0.5, 0.4309], ["C", 0.5, 0.8333, 0.4309], ["C", 0.5, 0.3333, 0.4309], ["C", 0.6667, 0.6667, 0.4309], ["C", 0.8333, 0.0, 0.4309], ["C", 0.6667, 0.1667, 0.4309], ["C", 0.8333, 0.5, 0.4309], ["C", 0.0, 0.8333, 0.4309], ["C", 0.0, 0.3333, 0.4309], ["Si", 0.1667, 0.6667, 0.3935], ["Si", 0.3333, 0.0, 0.3935], ["Si", 0.1667, 0.1667, 0.3935], ["Si", 0.3333, 0.5, 0.3935], ["Si", 0.5, 0.8333, 0.3935], ["Si", 0.5, 0.3333, 0.3935], ["Si", 0.6667, 0.6667, 0.3935], ["Si", 0.8333, 0.0, 0.3935], ["Si", 0.6667, 0.1667, 0.3935], ["Si", 0.8333, 0.5, 0.3935], ["Si", 0.0, 0.8333, 0.3935], ["Si", 0.0, 0.3333, 0.3935], ["C", 1.0, 0.5, 0.3811], ["C", 0.1667, 0.8333, 0.3811], ["C", 0.0, 0.0, 0.3811], ["C", 0.1667, 0.3333, 0.3811], ["C", 0.3333, 0.6667, 0.3811], ["C", 0.3333, 0.1667, 0.3811], ["C", 0.5, 0.5, 0.3811], ["C", 0.6667, 0.8333, 0.3811], ["C", 0.5, 1.0, 0.3811], ["C", 0.6667, 0.3333, 0.3811], ["C", 0.8333, 0.6667, 0.3811], ["C", 0.8333, 0.1667, 0.3811], ["Si", 1.0, 0.5, 0.3436], ["Si", 0.1667, 0.8333, 0.3436], ["Si", 0.0, 0.0, 0.3436], ["Si", 0.1667, 0.3333, 0.3436], ["Si", 0.3333, 0.6667, 0.3436], ["Si", 0.3333, 0.1667, 0.3436], ["Si", 0.5, 0.5, 0.3436], ["Si", 0.6667, 0.8333, 0.3436], ["Si", 0.5, 1.0, 0.3436], ["Si", 0.6667, 0.3333, 0.3436], ["Si", 0.8333, 0.6667, 0.3436], ["Si", 0.8333, 0.1667, 0.3436], ["C", 0.1667, 0.6667, 0.3311], ["C", 0.3333, 0.0, 0.3311], ["C", 0.1667, 0.1667, 0.3311], ["C", 0.3333, 0.5, 0.3311], ["C", 0.5, 0.8333, 0.3311], ["C", 0.5, 0.3333, 0.3311], ["C", 0.6667, 0.6667, 0.3311], ["C", 0.8333, 0.0, 0.3311], ["C", 0.6667, 0.1667, 0.3311], ["C", 0.8333, 0.5, 0.3311], ["C", 0.0, 0.8333, 0.3311], ["C", 0.0, 0.3333, 0.3311], ["H", 0.1667, 0.6667, 0.3099], ["H", 0.3333, 0.0, 0.3099], ["H", 0.1667, 0.1667, 0.3099], ["H", 0.3333, 0.5, 0.3099], ["H", 0.5, 0.8333, 0.3099], ["H", 0.5, 0.3333, 0.3099], ["H", 0.6667, 0.6667, 0.3099], ["H", 0.8333, 0.0, 0.3099], ["H", 0.6667, 0.1667, 0.3099], ["H", 0.8333, 0.5, 0.3099], ["H", 0.0, 0.8333, 0.3099], ["H", 0.0, 0.3333, 0.3099], ["Si", 0.9975, 0.498, 0.9992], ["Si", 0.1677, 0.8339, 0.9989], ["Si", 0.0016, 0.0017, 0.999], ["Si", 0.1636, 0.331, 0.9995], ["Si", 0.3316, 0.6659, 0.0013], ["Si", 0.3362, 0.1662, 0.9988], ["Si", 0.5019, 0.5025, 0.9997], ["Si", 0.6657, 0.8324, 0.0], ["Si", 0.5019, 0.9998, 0.9999], ["Si", 0.6685, 0.3348, 0.0002], ["Si", 0.8383, 0.6665, 0.999], ["Si", 0.8306, 0.1631, 0.9998], ["C", 0.1648, 0.6655, 0.0123], ["C", 0.3336, 0.9985, 0.0119], ["C", 0.1687, 0.1661, 0.012], ["C", 0.3318, 0.4979, 0.0123], ["C", 0.4988, 0.832, 0.013], ["C", 0.4999, 0.3343, 0.012], ["C", 0.6694, 0.6667, 0.0119], ["C", 0.8328, 0.9975, 0.0125], ["C", 0.6665, 0.1665, 0.0127], ["C", 0.8326, 0.4987, 0.0129], ["C", 0.0015, 0.8348, 0.0119], ["C", 0.9969, 0.3308, 0.0123], ["Si", 0.1664, 0.6669, 0.0496], ["Si", 0.3334, 0.9998, 0.0494], ["Si", 0.1676, 0.1668, 0.0493], ["Si", 0.3332, 0.4994, 0.0496], ["Si", 0.5001, 0.8337, 0.05], ["Si", 0.5001, 0.3339, 0.0495], ["Si", 0.668, 0.6671, 0.0494], ["Si", 0.8337, 0.9997, 0.0496], ["Si", 0.6672, 0.1672, 0.0498], ["Si", 0.8335, 0.5001, 0.0498], ["Si", 0.0007, 0.8342, 0.0493], ["Si", 0.9995, 0.3332, 0.0495], ["C", 0.1667, 0.5, 0.0623], ["C", 0.3333, 0.8333, 0.0623], ["C", 0.1667, 1.0, 0.0623], ["C", 0.3333, 0.3333, 0.0623], ["C", 0.5, 0.6667, 0.0623], ["C", 0.5, 0.1667, 0.0623], ["C", 0.6667, 0.5, 0.0623], ["C", 0.8333, 0.8333, 0.0623], ["C", 0.6667, 1.0, 0.0623], ["C", 0.8333, 0.3333, 0.0623], ["C", 0.0, 0.6667, 0.0623], ["C", 0.0, 0.1667, 0.0623], ["Si", 0.1667, 0.5, 0.0998], ["Si", 0.3333, 0.8333, 0.0998], ["Si", 0.1667, 1.0, 0.0998], ["Si", 0.3333, 0.3333, 0.0998], ["Si", 0.5, 0.6667, 0.0998], ["Si", 0.5, 0.1667, 0.0998], ["Si", 0.6667, 0.5, 0.0998], ["Si", 0.8333, 0.8333, 0.0998], ["Si", 0.6667, 1.0, 0.0998], ["Si", 0.8333, 0.3333, 0.0998], ["Si", 0.0, 0.6667, 0.0998], ["Si", 0.0, 0.1667, 0.0998], ["C", 0.1667, 0.6667, 0.1123], ["C", 0.3333, 0.0, 0.1123], ["C", 0.1667, 0.1667, 0.1123], ["C", 0.3333, 0.5, 0.1123], ["C", 0.5, 0.8333, 0.1123], ["C", 0.5, 0.3333, 0.1123], ["C", 0.6667, 0.6667, 0.1123], ["C", 0.8333, 0.0, 0.1123], ["C", 0.6667, 0.1667, 0.1123], ["C", 0.8333, 0.5, 0.1123], ["C", 0.0, 0.8333, 0.1123], ["C", 0.0, 0.3333, 0.1123], ["Si", 0.1667, 0.6667, 0.1498], ["Si", 0.3333, 0.0, 0.1498], ["Si", 0.1667, 0.1667, 0.1498], ["Si", 0.3333, 0.5, 0.1498], ["Si", 0.5, 0.8333, 0.1498], ["Si", 0.5, 0.3333, 0.1498], ["Si", 0.6667, 0.6667, 0.1498], ["Si", 0.8333, 0.0, 0.1498], ["Si", 0.6667, 0.1667, 0.1498], ["Si", 0.8333, 0.5, 0.1498], ["Si", 0.0, 0.8333, 0.1498], ["Si", 0.0, 0.3333, 0.1498], ["C", 1.0, 0.5, 0.1621], ["C", 0.1667, 0.8333, 0.1621], ["C", 0.0, 0.0, 0.1621], ["C", 0.1667, 0.3333, 0.1621], ["C", 0.3333, 0.6667, 0.1621], ["C", 0.3333, 0.1667, 0.1621], ["C", 0.5, 0.5, 0.1621], ["C", 0.6667, 0.8333, 0.1621], ["C", 0.5, 1.0, 0.1621], ["C", 0.6667, 0.3333, 0.1621], ["C", 0.8333, 0.6667, 0.1621], ["C", 0.8333, 0.1667, 0.1621], ["Si", 1.0, 0.5, 0.1997], ["Si", 0.1667, 0.8333, 0.1997], ["Si", 0.0, 0.0, 0.1997], ["Si", 0.1667, 0.3333, 0.1997], ["Si", 0.3333, 0.6667, 0.1997], ["Si", 0.3333, 0.1667, 0.1997], ["Si", 0.5, 0.5, 0.1997], ["Si", 0.6667, 0.8333, 0.1997], ["Si", 0.5, 1.0, 0.1997], ["Si", 0.6667, 0.3333, 0.1997], ["Si", 0.8333, 0.6667, 0.1997], ["Si", 0.8333, 0.1667, 0.1997], ["C", 0.1667, 0.6667, 0.2122], ["C", 0.3333, 0.0, 0.2122], ["C", 0.1667, 0.1667, 0.2122], ["C", 0.3333, 0.5, 0.2122], ["C", 0.5, 0.8333, 0.2122], ["C", 0.5, 0.3333, 0.2122], ["C", 0.6667, 0.6667, 0.2122], ["C", 0.8333, 0.0, 0.2122], ["C", 0.6667, 0.1667, 0.2122], ["C", 0.8333, 0.5, 0.2122], ["C", 0.0, 0.8333, 0.2122], ["C", 0.0, 0.3333, 0.2122], ["H", 0.1667, 0.6667, 0.2334], ["H", 0.3333, 0.0, 0.2334], ["H", 0.1667, 0.1667, 0.2334], ["H", 0.3333, 0.5, 0.2334], ["H", 0.5, 0.8333, 0.2334], ["H", 0.5, 0.3333, 0.2334], ["H", 0.6667, 0.6667, 0.2334], ["H", 0.8333, 0.0, 0.2334], ["H", 0.6667, 0.1667, 0.2334], ["H", 0.8333, 0.5, 0.2334], ["H", 0.0, 0.8333, 0.2334], ["H", 0.0, 0.3333, 0.2334], ["O", 0.1458, 0.3189, 0.9677], ["O", 0.4021, 0.5709, 0.8521], ["Nb", 0.2165, 0.446, 0.6082], ["O", 0.4696, 0.4726, 0.7568], ["O", 0.2892, 0.3051, 0.6183], ["O", 0.288, 0.6782, 0.7637], ["O", 0.6634, 0.3342, 0.9678], ["O", 0.5147, 0.4213, 0.8096], ["O", 0.2182, 0.0222, 0.62], ["O", 0.5085, 0.3166, 0.9194], ["O", 0.6077, 0.1141, 0.923], ["Nb", 0.224, 0.4504, 0.8395], ["O", 0.3092, 0.8013, 0.6614], ["O", 0.5202, 0.1493, 0.6748], ["Nb", 0.4605, 0.6442, 0.9454], ["O", 0.6821, 0.5069, 0.6188], ["O", 0.2037, 0.8574, 0.5753], ["O", 0.9879, 0.6782, 0.6266], ["O", 0.8404, 0.6676, 0.575], ["Nb", 0.5924, 0.2953, 0.7007], ["O", 0.5373, 0.8128, 0.9236], ["O", 0.1681, 0.3358, 0.5745], ["Nb", 0.1027, 0.6615, 0.6538], ["O", 0.0452, 0.4111, 0.7206], ["O", 0.1313, 0.7032, 0.7252], ["O", 0.3412, 0.16, 0.5755], ["Nb", 0.033, 0.2328, 0.7158], ["O", 0.4406, 0.7958, 0.7091], ["O", 0.8419, 0.892, 0.6887], ["Nb", 0.5189, 0.2096, 0.9433], ["O", 0.0514, 0.2684, 0.6193], ["Nb", 0.2684, 0.104, 0.7406], ["Nb", 0.1344, 0.4376, 0.9094], ["Nb", 0.0123, 0.1662, 0.9421], ["O", 0.208, 0.2288, 0.7209], ["O", 0.1301, 0.5997, 0.9203], ["Nb", 0.6711, 0.9244, 0.7238], ["O", 0.4092, 0.5759, 0.622], ["Nb", 0.662, 0.9943, 0.9405], ["Nb", 0.9729, 0.8364, 0.6987], ["O", 0.9701, 0.0048, 0.6338], ["Nb", 0.6298, 0.5565, 0.7354], ["O", 0.82, 0.1412, 0.9676], ["O", 0.1633, 0.8285, 0.9664], ["In", 0.8165, 0.0161, 0.6574], ["O", 0.3354, 0.6636, 0.9683], ["O", 0.9836, 0.1914, 0.6819], ["O", 0.2721, 0.1821, 0.7727], ["Nb", 0.3449, 0.9899, 0.6003], ["Nb", 0.7053, 0.192, 0.6035], ["O", 0.6569, 0.9984, 0.6886], ["O", 0.7215, 0.0933, 0.6307], ["Nb", 0.3559, 0.3748, 0.7916], ["O", 0.7743, 0.3422, 0.7099], ["O", 0.0808, 0.9536, 0.728], ["O", 0.4727, 0.2148, 0.7298], ["O", 0.7482, 0.5006, 0.7495], ["O", 0.0069, 0.0193, 0.9669], ["O", 0.0038, 0.547, 0.6804], ["Nb", 0.8506, 0.547, 0.6024], ["O", 0.8198, 0.1714, 0.5757], ["O", 0.8617, 0.6474, 0.7109], ["O", 0.9665, 0.3145, 0.9267], ["O", 0.1465, 0.2366, 0.9166], ["O", 0.2969, 0.9538, 0.7582], ["O", 0.1166, 0.4128, 0.872], ["Nb", 0.3305, 0.8233, 0.7396], ["O", 0.5594, 0.9493, 0.748], ["O", 0.645, 0.8271, 0.9678], ["O", 0.5156, 0.0061, 0.9678], ["O", 0.4938, 0.4977, 0.5751], ["In", 0.6185, 0.6234, 0.8375], ["O", 0.0784, 0.83, 0.6714], ["O", 0.6793, 0.7579, 0.7346], ["O", 0.5743, 0.4632, 0.7007], ["Nb", 0.1403, 0.5021, 0.7814], ["O", 0.6768, 0.3472, 0.5756], ["Nb", 0.0172, 0.6711, 0.9447], ["O", 0.3251, 0.6402, 0.578], ["O", 0.4089, 0.8646, 0.6147], ["O", 0.0141, 0.0181, 0.577], ["O", 0.3545, 0.1657, 0.9667], ["O", 0.8589, 0.6647, 0.9674], ["O", 0.1511, 0.5474, 0.6308], ["O", 0.9878, 0.5132, 0.7626], ["O", 0.3352, 0.5377, 0.8003], ["O", 0.5141, 0.1705, 0.615], ["Nb", 0.9509, 0.5281, 0.7264], ["O", 0.9858, 0.5133, 0.5764], ["O", 0.6434, 0.8256, 0.5775], ["Nb", 0.1001, 0.1181, 0.6099], ["O", 0.5037, 0.5223, 0.9673], ["O", 0.3336, 0.9617, 0.7083], ["In", 0.4894, 0.3513, 0.6019], ["O", 0.0929, 0.4897, 0.8177], ["O", 0.5181, 0.0326, 0.5745], ["Nb", 0.4447, 0.9399, 0.6831], ["O", 0.9549, 0.713, 0.9167], ["O", 0.9898, 0.5007, 0.9675], ["O", 0.8318, 0.3684, 0.6179], ["O", 0.8585, 0.0824, 0.7322], ["O", 0.2266, 0.2935, 0.8243], ["O", 0.3396, 0.5178, 0.9206], ["Nb", 0.5167, 0.7646, 0.6086], ["O", 0.1329, 0.3421, 0.7692], ["O", 0.8313, 0.0242, 0.9243], ["O", 0.6407, 0.8266, 0.6356]]}, "definitions": "The barrier for holes is the channel's valence edge less the insulator's, and that for electrons is the insulator's conduction edge less the channel's. By our own rule, the glass's valence edge passes over one filled level for every 20 anions, which in oxides usually puts it 0.2 to 0.7 eV under the highest, and with nitrogen can put it further. Its conduction edge passes over up to as many empty levels that are spread over fewer than ten atoms.", "run_times": ["r²SCAN and HSE06 on the channel's crystal (8 atoms): 8 s on 16 vCPUs (Intel Xeon).", "melt, quench and vibrations of the glass with PET-MAD, 6 runs (102 atoms): 1,873 to 2,025 s each on 4 vCPUs (AMD EPYC).", "r²SCAN relaxation of the glass in the DFT code, 6 runs (102 atoms): 203 to 1,631 s each on 16 vCPUs (Intel Xeon).", "levels of the glass in the DFT code, once with HSE06 and twice with dielectric-dependent PBE0, 6 runs (102 atoms): 338 to 811 s each on 16 vCPUs (AMD EPYC, Intel Xeon).", "melt and quench of the insulator on the channel with PET-MAD, 10 runs (275 atoms): 1,117 to 1,747 s each on 16 vCPUs (AMD EPYC, Intel Xeon).", "r²SCAN relaxation of the stack in the DFT code, 10 runs (371 atoms): 229 to 821 s each on 16 vCPUs (AMD EPYC, Intel Xeon)."]}